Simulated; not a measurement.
{"film": "amorphous SiOCN with 11% H", "guest": "Ti", "charge": "+1", "method": "Plane-wave PAW DFT in our DFT code, at Γ, in fixed periodic cells with one added atom of the guest. Many starts were proposed by a learned potential, and r²SCAN found every structure here, with a cutoff of 330 eV, coarse grids and a held total spin. Energies are single points at those structures, with a free spin and the program's search for lower electronic states, in r²SCAN, r²SCAN+rVV10 and PBEsol at 570 eV, and in HSE06 and DD-PBE0 at 510 eV. (The cutoffs are smooth, and the program's warnings quote their upper ends, 10% higher.) Another method may prefer another site, spin or path than r²SCAN's. DD-PBE0 is PBE0 with 1/ε∞ of exact exchange, here 0.36. A full shell with a wide gap was tested for a magnetic state only in r²SCAN. There is no spin–orbit coupling, and no thermal or zero-point term. A cell's highest filled and lowest empty Kohn–Sham levels are given where they lie at the guest, shifted for its images, which can put them outside the gap.", "cells": "The film is modelled by 5 periodic cells, with no surface, which were chosen from 12 for a low energy and a wide gap. Each was built from chosen groups, with no dangling bond, by Wooten, Winer and Weaire's bond switching on our own rough springs, at a chosen 2.25 g/cm³, so its chemistry is assumed, and a deposited film has more defects. The learned potential PET-MAD-S 1.6 then relaxed each, with or without a brief anneal, and kept whichever of 40 or more local disturbances lowered it, and r²SCAN+rVV10 relaxed it to zero stress. This record uses 3 of them.", "check_against_measurements": "This film and charge haven't been checked. In the method's main check, which it missed, singly charged ions' barriers in SiO₂ and As₂Se₃ were about a quarter too low. Six looser comparisons were from 56% too low to 31% too high, and four disputed or doubtful measurements were missed by factors of 2 to 9.", "known_errors": "Cells' barriers scatter by a median 21% of their mean. A missed chain leaves a barrier too high, and a missed site too low. Searched twice as hard from another seed, 11 barriers under 2.8 eV moved by a mean of 7% (37% at worst). Higher ones are usually too high: 11 moved by a mean of 12% (39% at worst), mostly downwards. The RPA, at r²SCAN's structures, differed from 113 full shells' barriers by a mean of 4%, and VASP's r²SCAN from 14 barriers by 1%. In cells four times as large, 9 barriers at charge +1 moved by a mean of 1.4%, and 3 other saddles weren't found again. Real films have rarer and deeper traps, and other defects, than a few small cells do.", "film_alone": {"atoms_in_a_cell": {"Si": 40, "O": 40, "N": 18, "C": 10, "H": 14}, "density_g_per_cm3": 2.35, "r²SCAN_permittivity_at_Γ_as_a_median_of_three_cells": {"static": 4.79, "optical": 2.75}, "gap_at_Γ_eV": {"r²SCAN": 4.75, "r²SCAN+rVV10": 4.66, "PBEsol": 4.15, "HSE06": 5.63, "DD-PBE0": 7.36}}, "definitions": "A cell's barrier is the highest top on the lowest chain of hops found that takes the guest from its lowest site to a site at least 10 Å away, and counts from the lowest site. The search, in r²SCAN, pulled the guest from the low sites in many directions, ran elastic bands between some of them, converged the saddles that mattered, and relaxed to both sides of each. The other methods were run only at the first site and r²SCAN's one or two highest tops, so they can miss their own highest. It's that atom's own barrier, with no field and no other defect. The charge is the whole cell's, and the barrier has no correction for its images. The film's strain energy is that of its atoms as they stand, with the guest taken away, over the untouched film. Its lasting change compares the last site with the first, each emptied and relaxed. Two of the film's atoms count as bonded up to 0.33 Å over their covalent radii's sum, unless both are Si, Ge, B or P and they share two or more N, O or C neighbours. A bond is listed as broken or made only if their distance also changes by over 0.5 Å, and a metal's contacts with metals, Si or Ge aren't listed.", "this_charge's_mean_energy_over_the_stablest_at_mid-gap_eV": {"r²SCAN": 0.25, "HSE06": 0.0}, "mean_barrier_eV": {"r²SCAN": 2.72, "r²SCAN+rVV10": 2.69, "PBEsol": 2.75, "HSE06": 2.79, "DD-PBE0": 2.88}, "methods_spread_percent_of_r²SCAN's": 7, "methods_agree_on_the_cells'_order": false, "rates": {"about": "log₁₀ of the rate a second of such a move, from each method's mean barrier, with an assumed prefactor of 10¹³ a second, no field, and the film and the charge unchanged. An error of 0.2 eV is 1.5 powers of ten at 400 °C.", "100 °C": {"r²SCAN": -23.7, "r²SCAN+rVV10": -23.3, "PBEsol": -24.1, "HSE06": -24.7, "DD-PBE0": -25.9, "r²SCAN's_slowest_and_fastest_cells": [-25.3, -22.2]}, "400 °C": {"r²SCAN": -7.4, "r²SCAN+rVV10": -7.1, "PBEsol": -7.6, "HSE06": -7.9, "DD-PBE0": -8.6, "r²SCAN's_slowest_and_fastest_cells": [-8.2, -6.5]}}, "by_cell": {"cell 1": {"search": "10 paths that a learned potential proposed, 423 pulls (40 of them drawing together atoms of the film that had lost a bond) and 7 bands met 198 sites and 49 converged saddles, in 14,250 force calls, of which the last 7,335 gained little or nothing.", "barrier_eV": {"r²SCAN": 2.83, "r²SCAN+rVV10": 2.82, "PBEsol": 2.52, "HSE06": 3.19, "DD-PBE0": 3.49}, "r²SCAN": {"lowest_site": {"film's_bonds_changed": {"broken": {"N–H": 1}}, "neighbours_Å": "H 1.69, N 1.97, O 2.16, O 2.17, O 2.25, N 2.60", "guest's_Bader_charge_e": 1.8, "cell's_moment_μB": 1.0, "guest's_Hirshfeld_moment_μB": 0.89, "highest_filled_level": {"over_the_film's_valence_edge_eV": 1.54, "share_on_the_guest": 0.79}, "lowest_empty_level": {"over_the_film's_valence_edge_eV": 2.77, "share_on_the_guest": 0.76}, "film's_strain_energy_eV": 6.09, "atoms_within_3.6_Å_of_the_guest_xyz": "H 0.57 1.39 -0.78; N 0.64 -1.45 -1.16; O 0.28 0.68 2.03; O -2.02 0.31 -0.73; O 1.97 -0.69 0.85; N -1.68 -1.55 1.25; Si 2.15 -1.80 -0.42; H -1.53 -2.37 0.67; Si 1.55 -0.43 2.42; Si -2.82 -0.44 0.55; Si 0.16 -1.33 -2.80; N 0.21 0.33 -3.53; Si -0.77 1.02 3.33"}, "highest_top": {"distance_from_the_lowest_site_Å": 0.9, "film's_bonds_changed_since_then": {"broken": {"N–H": 1}}, "neighbours_Å": "H 1.68, H 1.82, N 1.94, N 1.99, O 2.14, O 2.15, O 2.45", "guest's_Bader_charge_e": 1.95, "cell's_moment_μB": 1.0, "guest's_Hirshfeld_moment_μB": 0.27, "highest_filled_level": {"over_the_film's_valence_edge_eV": 0.12, "share_on_the_guest": 0.17}, "lowest_empty_level": {"over_the_film's_valence_edge_eV": 1.68, "share_on_the_guest": 0.33}, "film's_strain_energy_eV": 9.46, "atoms_within_3.6_Å_of_the_guest_xyz": "H 0.49 -1.58 0.28; H 0.65 1.00 -1.38; N -1.59 -0.71 0.84; N 0.86 -0.62 -1.69; O 0.40 1.37 1.60; O 2.10 0.05 0.45; O -1.91 1.03 -1.13; Si 2.32 -1.07 -0.83; Si 1.73 0.33 2.04; Si -2.73 0.34 0.15; Si -1.30 -0.97 2.56; C 0.62 -0.94 2.89; Si 0.27 -0.55 -3.30; Si -0.66 1.76 2.90"}, "hops": [{"top_eV": 2.83, "neighbours_at_the_top_Å": "H 1.68, H 1.82, N 1.94, N 1.99, O 2.14, O 2.15, O 2.45", "next_site_eV": 0.89, "neighbours_there_Å": "N 1.96, N 2.00, O 2.03, O 2.15, O 2.18", "guest_moves_Å": 0.4, "film's_largest_move_Å": 3.0, "lesser_sites_passed": 2}, {"top_eV": 1.85, "neighbours_at_the_top_Å": "H 1.69, N 1.87, N 2.19, O 2.63, C 2.72", "next_site_eV": 0.89, "neighbours_there_Å": "H 1.69, N 1.93, N 2.26, O 2.36", "guest_moves_Å": 2.8, "film's_largest_move_Å": 3.0}, {"top_eV": 1.83, "neighbours_at_the_top_Å": "H 1.70, N 1.95, H 2.24, N 2.56, O 2.75, O 2.83", "next_site_eV": 0.64, "neighbours_there_Å": "H 1.71, O 1.99, N 2.02, N 2.27, O 2.56", "guest_moves_Å": 2.5, "film's_largest_move_Å": 1.6}, {"top_eV": 2.54, "neighbours_at_the_top_Å": "H 1.84, O 2.07, N 2.29, O 2.31, H 2.47", "next_site_eV": 1.66, "neighbours_there_Å": "O 2.15, O 2.16, N 2.25, H 2.31", "guest_moves_Å": 0.9, "film's_largest_move_Å": 2.0}, {"top_eV": 2.33, "neighbours_at_the_top_Å": "O 1.99, N 2.20", "next_site_eV": 2.04, "neighbours_there_Å": "O 2.12, O 2.20, N 2.24, O 2.25, Si 2.46", "guest_moves_Å": 4.5, "film's_largest_move_Å": 1.7, "lesser_sites_passed": 3}, {"top_eV": 2.76, "neighbours_at_the_top_Å": "H 1.95, O 2.13, O 2.31, N 2.34, O 2.50, O 2.75", "next_site_eV": 1.38, "neighbours_there_Å": "C 2.08, O 2.09, O 2.28, O 2.39, Si 2.44, N 2.67", "guest_moves_Å": 1.4, "film's_largest_move_Å": 1.6, "lesser_sites_passed": 1}], "film's_bonds_changed_at_the_end": {"broken": {"Si–C": 1}, "made": {"N–H": 1}}, "lasting_change_in_the_film_eV": 0.0}}, "cell 2": {"search": "5 paths that a learned potential proposed, 162 pulls (6 of them drawing together atoms of the film that had lost a bond) and 10 bands met 111 sites and 18 converged saddles, in 7,453 force calls, of which the last 3,699 gained little or nothing.", "barrier_eV": {"r²SCAN": 2.7, "r²SCAN+rVV10": 2.68, "PBEsol": 2.64, "HSE06": 2.73, "DD-PBE0": 2.71}, "r²SCAN": {"lowest_site": {"film's_bonds_changed": {"broken": {"N–H": 1}}, "neighbours_Å": "H 1.73, N 1.96, O 2.17, N 2.28, O 2.32", "guest's_Bader_charge_e": 1.82, "cell's_moment_μB": 1.0, "guest's_Hirshfeld_moment_μB": 0.96, "highest_filled_level": {"over_the_film's_valence_edge_eV": 0.52, "share_on_the_guest": 0.85}, "lowest_empty_level": {"over_the_film's_valence_edge_eV": 1.77, "share_on_the_guest": 0.75}, "film's_strain_energy_eV": 6.11, "atoms_within_3.6_Å_of_the_guest_xyz": "H 0.29 1.25 -1.17; N -0.05 -1.63 -1.09; O 1.12 -1.55 1.02; N 1.74 0.91 1.14; O -0.62 1.01 1.99; Si 0.73 -2.77 -0.06; H 2.45 1.39 0.59; Si 2.19 -0.65 1.85; Si 0.76 1.92 2.19; Si -0.91 -1.88 -2.56; O -2.68 -0.30 2.20"}, "highest_top": {"distance_from_the_lowest_site_Å": 4.5, "film's_bonds_changed_since_then": {"broken": {"C–H": 1}, "made": {"N–H": 1}}, "neighbours_Å": "H 1.78, O 2.15, O 2.17, O 2.34", "guest's_Bader_charge_e": 1.3, "cell's_moment_μB": 3.0, "guest's_Hirshfeld_moment_μB": 2.17, "highest_filled_level": {"over_the_film's_valence_edge_eV": 1.66, "share_on_the_guest": 0.79}, "lowest_empty_level": {"over_the_film's_valence_edge_eV": 2.44, "share_on_the_guest": 0.2}, "film's_strain_energy_eV": 2.96, "atoms_within_3.6_Å_of_the_guest_xyz": "H 1.12 0.46 -1.30; O -1.44 -1.54 -0.41; O -0.47 2.10 0.26; O -1.57 0.41 1.68; C 0.04 -0.08 -2.36; H -0.41 0.89 -2.56; Si -1.30 -1.28 -2.07; Si -2.00 1.88 0.98; O -3.01 1.44 -0.23; Si -0.35 3.40 -0.78"}, "hops": [{"top_eV": 2.21, "neighbours_at_the_top_Å": "H 1.86, O 2.19, O 2.26, O 2.35", "next_site_eV": 1.19, "neighbours_there_Å": "O 2.23, O 2.31, N 2.32, O 2.39", "guest_moves_Å": 1.3, "film's_largest_move_Å": 2.1, "lesser_sites_passed": 1}, {"top_eV": 2.03, "neighbours_at_the_top_Å": "O 2.19, O 2.21", "next_site_eV": 1.66, "neighbours_there_Å": "O 2.15, O 2.22, O 2.26, H 2.26", "guest_moves_Å": 4.7, "film's_largest_move_Å": 0.3, "lesser_sites_passed": 2}, {"top_eV": 2.7, "neighbours_at_the_top_Å": "H 1.78, O 2.15, O 2.17, O 2.34", "next_site_eV": 1.57, "neighbours_there_Å": "H 1.72, O 2.10, O 2.15, C 2.20, O 2.38", "guest_moves_Å": 0.3, "film's_largest_move_Å": 2.3}, {"top_eV": 2.07, "neighbours_at_the_top_Å": "H 1.73, C 2.00, O 2.10, O 2.86", "next_site_eV": 1.42, "neighbours_there_Å": "H 1.72, H 2.04, C 2.06, O 2.08, N 2.24, O 2.42", "guest_moves_Å": 3.8, "film's_largest_move_Å": 4.3, "lesser_sites_passed": 2}, {"top_eV": 2.65, "neighbours_at_the_top_Å": "H 1.80, O 2.16, H 2.19, N 2.27", "next_site_eV": 1.42, "neighbours_there_Å": "O 2.16, H 2.19, N 2.20, O 2.22, Si 2.49", "guest_moves_Å": 0.4, "film's_largest_move_Å": 3.1}, {"top_eV": 1.75, "neighbours_at_the_top_Å": "O 2.32, O 2.44, N 2.54, O 2.73", "next_site_eV": 1.35, "neighbours_there_Å": "O 2.17, O 2.25, O 2.46, O 2.52", "guest_moves_Å": 4.2, "film's_largest_move_Å": 0.5, "lesser_sites_passed": 2}], "film's_bonds_changed_at_the_end": {"made": {"N–H": 1}}, "lasting_change_in_the_film_eV": 0.0}}, "cell 3": {"search": "14 paths that a learned potential proposed, 609 pulls (74 of them drawing together atoms of the film that had lost a bond) and 17 bands met 252 sites and 77 converged saddles, in 25,465 force calls, of which the last 7,641 gained little or nothing.", "barrier_eV": {"r²SCAN": 2.61, "r²SCAN+rVV10": 2.58, "PBEsol": 3.1, "HSE06": 2.45, "DD-PBE0": 2.42}, "r²SCAN": {"lowest_site": {"film's_bonds_changed": {"broken": {"Si–O": 3}, "made": {"Si–O": 1}}, "neighbours_Å": "O 1.82, O 1.84, O 1.91, O 2.36, Si 2.49", "guest's_Bader_charge_e": 2.07, "cell's_moment_μB": 1.0, "guest's_Hirshfeld_moment_μB": 0.34, "highest_filled_level": {"over_the_film's_valence_edge_eV": 0.95, "share_on_the_guest": 0.31}, "lowest_empty_level": {"over_the_film's_valence_edge_eV": 1.94, "share_on_the_guest": 0.62}, "film's_strain_energy_eV": 10.34, "atoms_within_3.6_Å_of_the_guest_xyz": "O -1.74 0.44 -0.31; O 0.05 -1.17 1.43; O 0.35 1.67 -0.85; O 2.07 0.88 0.70; Si -0.37 -1.20 -2.15; Si 1.69 2.25 -0.20; H -1.37 2.57 0.56; Si -2.74 0.67 -1.54; O -2.69 -1.79 0.84; O -1.93 -0.52 -2.73; Si 0.04 -2.45 2.43; H -1.49 2.20 2.28"}, "highest_top": {"distance_from_the_lowest_site_Å": 8.8, "film's_bonds_changed_since_then": {"broken": {"Si–O": 1, "C–H": 1}, "made": {"Si–O": 3}}, "neighbours_Å": "H 1.73, C 2.07, O 2.48, N 2.69", "guest's_Bader_charge_e": 1.75, "cell's_moment_μB": 1.0, "guest's_Hirshfeld_moment_μB": 1.04, "highest_filled_level": {"over_the_film's_valence_edge_eV": -0.01, "share_on_the_guest": 0.86}, "lowest_empty_level": {"over_the_film's_valence_edge_eV": 1.5, "share_on_the_guest": 0.79}, "film's_strain_energy_eV": 5.3, "atoms_within_3.6_Å_of_the_guest_xyz": "H -0.60 -0.61 1.50; C 0.03 1.66 -1.25; H -0.03 0.99 -2.13; O -2.04 -0.75 -1.19; H 0.74 -2.31 0.89; N 0.35 1.87 1.90; O 2.55 -0.77 1.36; H 0.18 1.27 2.71; Si 1.67 2.55 -1.27; Si -3.25 0.24 -0.56; O -3.14 0.02 1.07; Si -1.28 2.95 -1.25; O 2.16 2.74 0.31; C 1.53 -3.06 0.76"}, "hops": [{"top_eV": 1.73, "top_is": "the highest point of a pull or a band, as no saddle converged", "neighbours_at_the_top_Å": "O 1.79, O 1.85, O 1.89, O 2.24", "next_site_eV": 0.84, "neighbours_there_Å": "O 1.78, O 1.84, O 1.87, O 2.31, Si 2.77", "guest_moves_Å": 0.2, "film's_largest_move_Å": 1.9, "lesser_sites_passed": 1}, {"top_eV": 2.13, "neighbours_at_the_top_Å": "O 1.78, O 1.85, O 1.91, H 2.16, O 2.30, Si 2.82", "next_site_eV": 0.79, "neighbours_there_Å": "O 1.89, O 1.97, O 2.15, C 2.22, Si 2.59", "guest_moves_Å": 1.8, "film's_largest_move_Å": 2.2, "lesser_sites_passed": 1}, {"top_eV": 1.7, "neighbours_at_the_top_Å": "O 1.90, O 2.06, O 2.10, C 2.20, Si 2.45", "next_site_eV": 0.36, "neighbours_there_Å": "O 1.88, O 2.09, C 2.11, Si 2.51", "guest_moves_Å": 0.4, "film's_largest_move_Å": 2.3}, {"top_eV": 2.28, "neighbours_at_the_top_Å": "C 1.90, O 2.17, O 2.40, Si 2.44, Si 2.58", "next_site_eV": 0.74, "neighbours_there_Å": "C 2.07, O 2.21, Si 2.46, N 2.57, O 2.73, O 2.76", "guest_moves_Å": 1.1, "film's_largest_move_Å": 1.7, "lesser_sites_passed": 2}, {"top_eV": 2.44, "neighbours_at_the_top_Å": "O 2.18, O 2.62, O 2.66", "next_site_eV": 0.8, "neighbours_there_Å": "H 1.73, N 2.01, O 2.15, O 2.18, O 2.48, O 2.64", "guest_moves_Å": 5.2, "film's_largest_move_Å": 2.6, "lesser_sites_passed": 9}, {"top_eV": 2.61, "neighbours_at_the_top_Å": "H 1.73, C 2.07, O 2.48, N 2.69", "next_site_eV": 2.03, "neighbours_there_Å": "H 1.70, C 2.08, O 2.13, O 2.23, O 2.79", "guest_moves_Å": 4.2, "film's_largest_move_Å": 2.7, "lesser_sites_passed": 5}], "film's_bonds_changed_at_the_end": {"broken": {"Si–O": 1, "C–H": 1}, "made": {"Si–O": 3}}, "lasting_change_in_the_film_eV": 0.0}}}, "doubts": ["Some of these results are doubtful; see the notes after them."], "notes_on_the_results": {"doubts": ["In the single step over the highest top in cell 1, one of the film's atoms moves 1.4 Å, and the guest only 0.1 Å. That may be what frees the guest, or a lower chain may avoid it.", "At the highest top in cell 2, the state in r²SCAN, r²SCAN+rVV10, HSE06 and DD-PBE0 has a moment of about 3 μB, but the structure was found with 1.", "At the highest top in cell 2, the program questions the state or energy in r²SCAN, r²SCAN+rVV10, PBEsol, HSE06 and DD-PBE0 (changed_orbitals).", "At the highest top in cell 2, the program questions the state or energy in r²SCAN and r²SCAN+rVV10 (unconfirmed_state).", "In the single step over the highest top in cell 2, one of the film's atoms moves 2.4 Å, and the guest only 0.3 Å. That may be what frees the guest, or a lower chain may avoid it.", "In cell 3 the single points put the barrier far from the search's own, so an electronic state probably differs."]}, "run_times": ["further relaxations at one charge, in r²SCAN at the searches' cutoff, in our DFT code, 3 runs (123 atoms): 157 to 273 s each on one H100.", "a stretch of the search for hops, in r²SCAN at the searches' cutoff, in our DFT code, 7 runs (123 atoms): 1,023 to 4,230 s each on one H100.", "searches for saddles and their ends with a learned potential, and not DFT, 6 runs (123 atoms): 451 to 819 s each on one shared H100.", "saddles from proposed paths, in r²SCAN at the searches' cutoff, in our DFT code, 3 runs (123 atoms): 365 to 888 s each on one H100.", "single points in r²SCAN, with the search for lower states, in our DFT code, 10 runs (122 to 123 atoms): 53 to 1,232 s each on 8 vCPUs (AMD EPYC 9755).", "single points in r²SCAN, then r²SCAN+rVV10, then PBEsol, with the search for lower states, in our DFT code, 9 runs (123 atoms): 177 to 620 s each on 8 vCPUs (AMD EPYC 9755).", "single points in HSE06, then DD-PBE0, with the search for lower states, in our DFT code, 9 runs (123 atoms): 35 to 88 s each on one H100.", "relaxations of the film with the guest taken out, in r²SCAN at the searches' cutoff, in our DFT code, 3 runs (122 atoms): 202 to 270 s each on 4 vCPUs (AMD EPYC 9755).", "bands that could complete a lower chain, in r²SCAN at the searches' cutoff, in our DFT code (123 atoms): 66 s on one H100."]}